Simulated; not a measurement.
{"material": "amorphous Zr₅₄W₂₈Al₁₈", "nominal_atomic_percent": {"Al": 18.0, "W": 28.0, "Zr": 54.0}, "how_its_cells_were_made": "The learned potential PET-MAD-S 1.6 cooled 6 melts of about 100 atoms (starting temperature 2700 to 3000 K) at 30 to 33 K/ps, with its pressure corrected to DFT's, to 45% of their starting temperature, and then to 300 K in a few ps. VASP, in r²SCAN at one k-point, without spin, then relaxed each glass's atoms and volume at 0 K. So fast a quench leaves more disorder than a real glass has, and the composition may really crystallise or unmix.", "cell": "Number 1 of 6. One cell's values scatter about the glass's.", "atoms_in_the_cell": {"Al": 18, "W": 28, "Zr": 54}, "structure": {"method": "A learned potential's quench, relaxed in r²SCAN by VASP.", "cubic_cell_side_angstrom": 12.564, "positions_angstrom": {"Al": [[6.82, 5.25, 0.73], [8.99, 1.79, 7.06], [3.34, 1.19, 3.13], [11.92, 11.74, 1.0], [5.34, 7.98, 12.34], [10.82, 2.54, 4.14], [2.94, 9.07, 3.37], [12.11, 4.57, 8.44], [0.61, 1.83, 10.14], [6.59, 0.94, 6.19], [1.43, 6.56, 2.92], [5.73, 1.12, 8.59], [7.25, 5.86, 3.29], [7.14, 11.83, 0.77], [7.63, 2.39, 10.08], [11.22, 9.67, 5.23], [3.83, 9.81, 6.05], [2.76, 4.19, 5.62]], "W": [[9.98, 10.42, 2.78], [5.36, 5.03, 5.14], [11.7, 1.69, 12.39], [4.67, 5.87, 7.83], [2.0, 5.42, 0.35], [11.6, 2.34, 6.7], [9.68, 9.95, 9.48], [6.05, 0.08, 10.93], [10.46, 8.38, 1.28], [0.71, 1.32, 2.09], [12.12, 4.19, 11.38], [9.89, 4.31, 6.72], [7.38, 10.76, 3.25], [4.74, 2.57, 4.89], [11.46, 7.07, 3.55], [2.28, 10.84, 8.61], [12.52, 6.9, 0.61], [1.98, 11.58, 2.46], [1.98, 5.66, 7.73], [5.48, 7.86, 9.64], [9.95, 5.19, 4.22], [1.4, 2.89, 7.57], [5.59, 3.63, 2.61], [4.32, 4.14, 0.19], [2.4, 8.2, 0.68], [4.33, 11.44, 3.95], [4.9, 2.6, 10.69], [6.3, 10.9, 5.59]], "Zr": [[6.97, 10.0, 10.93], [1.78, 12.03, 12.15], [8.9, 8.19, 4.17], [11.87, 12.35, 4.03], [6.75, 2.25, 0.29], [6.96, 3.71, 7.62], [9.02, 12.32, 4.94], [4.68, 10.26, 1.42], [9.65, 6.0, 1.38], [0.08, 4.85, 5.31], [1.29, 1.86, 4.89], [1.91, 2.57, 12.56], [10.78, 7.73, 10.75], [9.68, 10.39, 12.28], [6.4, 0.82, 3.21], [5.91, 8.11, 6.88], [3.2, 0.64, 9.69], [0.23, 9.36, 2.6], [8.14, 7.47, 8.79], [3.71, 0.21, 6.42], [7.94, 6.13, 6.09], [10.53, 2.23, 9.4], [2.69, 3.92, 2.8], [1.44, 10.9, 5.26], [10.79, 12.04, 7.24], [4.31, 0.74, 0.58], [2.26, 4.08, 10.08], [4.33, 6.52, 2.08], [3.76, 9.98, 10.94], [0.61, 6.69, 10.06], [0.9, 7.88, 5.76], [7.73, 3.23, 4.86], [9.65, 0.6, 2.03], [5.73, 8.49, 4.06], [3.36, 6.87, 5.27], [7.5, 8.62, 1.52], [11.72, 11.86, 10.29], [10.85, 7.05, 6.9], [8.15, 12.23, 8.8], [8.11, 7.32, 11.61], [5.29, 10.79, 8.42], [9.52, 5.06, 9.49], [8.66, 9.76, 6.88], [0.53, 9.39, 11.66], [4.12, 3.17, 7.76], [8.64, 3.38, 2.22], [9.08, 0.55, 11.61], [12.27, 9.49, 8.31], [0.78, 0.21, 7.71], [12.14, 4.11, 1.91], [2.93, 8.29, 8.3], [6.25, 5.02, 10.41], [3.52, 6.55, 10.83], [9.5, 3.65, 12.07]]}}, "density": {"method": "The volume that VASP's r²SCAN gave after the learned potential's quench.", "known_error": "Against 31 measured amorphous metals it was 3% high on average, and its root-mean-square error in a change was 9%.", "g_per_cm3": 8.84}, "resistivity": {"method": "Calculated by the Kubo–Greenwood formula, in r²SCAN without spin, by our plane-wave PAW DFT code, at 500 eV on a shifted 3×3×3 mesh. The formula's delta function is broadened to a half-width of 0.1 eV at 1/e of its height. The conductivity is averaged over the axes. The structure is VASP's relaxed one, with no thermal motion, so the temperature enters only by the Fermi function. Spin–orbit coupling, localisation beyond the cell, and a real sample's impurities, voids and surfaces are left out.", "known_error": "It narrowly missed our bar on 93 measured amorphous metals with under 40% of Mn, Fe and Co. It was about 10% low on average, and the root-mean-square error of the logarithm was 26% (32% among films), against 53% for one constant. By a split made afterwards, the 71 that are based on transition metals give 21% against 28%, with 83% of clearly different pairs in the right order, where our bar is 85%. All ten that measure over 300 µΩ cm came out at 0.4 to 0.7 of that. Only one of the 93 held nitrogen, and none was a boride or phosphide of an early transition metal.", "at_300_k_microohm_cm": 165.0, "at_other_broadenings_microohm_cm": {"0.05 eV": 165.0, "0.2 eV": 158.0, "0.4 eV": 149.0}, "notes_on_the_results": {"cautions": ["Among the checked alloys that were calculated at 100 to 200 µΩ cm, one constant did as well as this method (22%), so a small difference from another such alloy may not be real."]}}, "density_of_states": {"method": "Our sums over the same levels, in r²SCAN without spin, by our plane-wave PAW DFT code, each broadened by exp(−x²/s²) with s = 0.15 eV, and counting both spins.", "known_error": "It wasn't checked against measurements. A measured Sommerfeld coefficient is larger than the bare one, by the electrons' coupling to vibrations and spins.", "at_the_fermi_level_per_ev_and_atom": 0.83}, "run_times": ["r²SCAN ground state and Kubo–Greenwood sums in our DFT code (100 atoms): 290 s on 16 vCPUs (AMD EPYC)."]}